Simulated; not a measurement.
{"formula": "RbAgRuF6", "space_group": "P312", "property": "magnetocrystalline anisotropy and orbital moments", "method": {"name": "r²SCAN with spin–orbit coupling, by second variation with a local stand-in for r²SCAN's exchange–correlation kernel in the spins' response", "program": "dft", "known_error": "On insulators with first-row d³ or high-spin d⁵ ions in our tests, it missed the measured anisotropy by up to 0.35 meV per magnetic atom."}, "notes": ["These values belong to the calculated collinear order, which may well not be the real one, and another order would have others.", "The finest k-mesh has 2,016 points, with 102 empty bands and a smearing of 0.1 eV.", "The remaining notes are on the crystal's structure and ground state.", "r²SCAN can choose the wrong magnetic order, or give one to a crystal that really has none."], "caution": "Some of these results are doubtful; see the notes after them.", "values": {"anisotropy_constant_MJ_per_m3": null}, "structure": {"cell": {"a": 6.038, "c": 5.45}, "sites": [["Rb", "1a", 0, 0, 0], ["Ag", "1d", "1/3", "2/3", 0.5], ["Ru", "1f", "2/3", "1/3", 0.5], ["F", "6l", 0.4031, 0.0615, 0.6933]], "relaxed_in": "r²SCAN", "starting_structure": "a calculated one from the Alexandria database"}, "ground_state": {"method": "r²SCAN", "program": "dft", "energy_above_hull_meV_per_atom": 33, "magnetic_order": "ferromagnetic", "kind_of_order_is_decided_in_this_method": false}, "notes_on_the_results": {"notes": ["None of the figures below is given as a value, since r²SCAN loses the gap that the crystal has in its ground state.", "Spin–orbit coupling is added to the collinear state by second variation. In r²SCAN the spin moments within atomic spheres are Ru 1.16, F 0.06 μB. The net spin moment gives μ₀M = 0.14 T.", "The spins come out lying in the plane at right angles to c. Along c they cost 5.30 meV per magnetic atom more, so K = −4.93 MJ/m³, to within about 1.72 from the k-points and their smearing.", "Orbital moments within atomic spheres, in second variation, with the spins along c and then along [1 −1 0], and positive where parallel to the atom's spin: Ru 0.277 and 0.400; F 0.009 and 0.010 μB.", "The remaining notes are on the crystal's structure and ground state.", "The magnetic order is undecided, since the lowest states are too close to rank with confidence.", "Without a U, the gap in r²SCAN of a compound with moments on an open d shell can be several times too narrow.", "The ground state leaves out spin–orbit coupling, which is strong on Ru, and can change or remove the moments, and with them the order and any gap."]}, "run_times": {"this_property": ["r²SCAN single point with force-theorem magnetic anisotropy, 2 runs (9 atoms, spin-polarised): 88 s (96 k-points) and 2.8 min (252 k-points) on 4 vCPUs (Intel Xeon).", "r²SCAN single point with force-theorem magnetic anisotropy (9 atoms, 252 k-points, 2,016-point k-mesh for the non-self-consistent bands, spin-polarised): 2.6 min on 16 vCPUs (Intel Xeon).", "pymatgen, Ewald sums of magnetic dipoles: 1 s on 4 vCPUs (Intel Xeon).", "Together these used 59 vCPU-minutes."]}}